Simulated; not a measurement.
{"formula": "Sr2TiS8O28", "space_group": "P2_1/c", "property": "electric field gradients and quadrupole couplings", "method": {"name": "r²SCAN", "program": "dft", "known_error": "In our tests on 74 crystals, 83 quadrupole couplings of various elements lay typically 10% from the measured ones, and within 25% four times in five, though small ones can be far off."}, "notes": ["The gradients are for atoms at rest. Vzz is the tensor's principal value of largest size. A coupling is the size of eQVzz/h, for the isotope's tabulated quadrupole moment Q (Stone, IAEA, INDC(NDS)-0833, 2021). A site's number counts its element's sites in the structure's order.", "The remaining notes are on the crystal's structure and ground state.", "The gap in r²SCAN is typically 20 to 30% too narrow, by our tests."], "caution": "Some of these results are doubtful; see the notes after them.", "values": {"sites": {"Sr": {"Vzz_1e21_V_per_m2": 3.72, "asymmetry": 0.85, "isotope": "87Sr", "quadrupole_coupling_size_MHz": 27.4, "highest_NQR_line_MHz": 4.29}, "Ti": {"Vzz_1e21_V_per_m2": 3.26, "asymmetry": 0.16, "Vzz_axis": "at 87° to its shortest bond (to O)", "isotope": "49Ti", "quadrupole_coupling_size_MHz": 19.4, "highest_NQR_line_MHz": 4.16}, "S1": {"Vzz_1e21_V_per_m2": -7.76, "asymmetry": 0.99, "isotope": "33S", "quadrupole_coupling_size_MHz": 13.0, "highest_NQR_line_MHz": 7.5}, "S2": {"Vzz_1e21_V_per_m2": 9.49, "asymmetry": 0.04, "isotope": "33S", "quadrupole_coupling_size_MHz": 15.9, "highest_NQR_line_MHz": 7.97}, "S3": {"Vzz_1e21_V_per_m2": -5.84, "asymmetry": 0.65, "isotope": "33S", "quadrupole_coupling_size_MHz": 9.8, "highest_NQR_line_MHz": 5.23}, "S4": {"Vzz_1e21_V_per_m2": 7.26, "asymmetry": 0.97, "isotope": "33S", "quadrupole_coupling_size_MHz": 12.2, "highest_NQR_line_MHz": 6.99}, "O1": {"Vzz_1e21_V_per_m2": 12.5, "asymmetry": 0.18, "isotope": "17O", "quadrupole_coupling_size_MHz": 7.73, "highest_NQR_line_MHz": 2.3}, "O2": {"Vzz_1e21_V_per_m2": 13.1, "asymmetry": 0.33, "isotope": "17O", "quadrupole_coupling_size_MHz": 8.12, "highest_NQR_line_MHz": 2.38}, "O3": {"Vzz_1e21_V_per_m2": 16.7, "asymmetry": 0.84, "isotope": "17O", "quadrupole_coupling_size_MHz": 10.3, "highest_NQR_line_MHz": 2.81}, "O4": {"Vzz_1e21_V_per_m2": 13.8, "asymmetry": 0.21, "isotope": "17O", "quadrupole_coupling_size_MHz": 8.52, "highest_NQR_line_MHz": 2.53}, "O5": {"Vzz_1e21_V_per_m2": 14.0, "asymmetry": 0.29, "isotope": "17O", "quadrupole_coupling_size_MHz": 8.65, "highest_NQR_line_MHz": 2.55}, "O6": {"Vzz_1e21_V_per_m2": 16.6, "asymmetry": 0.77, "isotope": "17O", "quadrupole_coupling_size_MHz": 10.3, "highest_NQR_line_MHz": 2.83}, "O7": {"Vzz_1e21_V_per_m2": 12.9, "asymmetry": 0.16, "isotope": "17O", "quadrupole_coupling_size_MHz": 7.99, "highest_NQR_line_MHz": 2.38}, "O8": {"Vzz_1e21_V_per_m2": 14.0, "asymmetry": 0.24, "isotope": "17O", "quadrupole_coupling_size_MHz": 8.69, "highest_NQR_line_MHz": 2.58}, "O9": {"Vzz_1e21_V_per_m2": 13.0, "asymmetry": 0.31, "isotope": "17O", "quadrupole_coupling_size_MHz": 8.03, "highest_NQR_line_MHz": 2.37}, "O10": {"Vzz_1e21_V_per_m2": 13.0, "asymmetry": 0.34, "isotope": "17O", "quadrupole_coupling_size_MHz": 8.06, "highest_NQR_line_MHz": 2.37}, "O11": {"Vzz_1e21_V_per_m2": 12.3, "asymmetry": 0.2, "isotope": "17O", "quadrupole_coupling_size_MHz": 7.62, "highest_NQR_line_MHz": 2.27}, "O12": {"Vzz_1e21_V_per_m2": 12.6, "asymmetry": 0.25, "isotope": "17O", "quadrupole_coupling_size_MHz": 7.77, "highest_NQR_line_MHz": 2.3}, "O13": {"Vzz_1e21_V_per_m2": 12.5, "asymmetry": 0.17, "isotope": "17O", "quadrupole_coupling_size_MHz": 7.74, "highest_NQR_line_MHz": 2.31}, "O14": {"Vzz_1e21_V_per_m2": 12.5, "asymmetry": 0.08, "isotope": "17O", "quadrupole_coupling_size_MHz": 7.77, "highest_NQR_line_MHz": 2.33}}}, "structure": {"cell": {"a": 6.975, "b": 13.24, "c": 13.461, "beta": 113.69}, "sites": [["Sr", "4e", 0.354, 0.135, 0.6572], ["Ti", "2a", 0, 0, 0], ["S", "4e", 0.1129, 0.7264, 0.5909], ["S", "4e", 0.1857, 0.5267, 0.8951], ["S", "4e", 0.2775, 0.0864, 0.2357], ["S", "4e", 0.2919, 0.1535, 0.9383], ["O", "4e", 0.0234, 0.6925, 0.0168], ["O", "4e", 0.0367, 0.0409, 0.66], ["O", "4e", 0.0592, 0.193, 0.86], ["O", "4e", 0.0994, 0.0268, 0.1537], ["O", "4e", 0.1295, 0.6328, 0.5316], ["O", "4e", 0.2265, 0.0841, 0.339], ["O", "4e", 0.2607, 0.1909, 0.2058], ["O", "4e", 0.2467, 0.0617, 0.9916], ["O", "4e", 0.2616, 0.0046, 0.5063], ["O", "4e", 0.31, 0.6009, 0.8695], ["O", "4e", 0.2973, 0.7428, 0.6862], ["O", "4e", 0.3801, 0.126, 0.8634], ["O", "4e", 0.3933, 0.2298, 0.0169], ["O", "4e", 0.4726, 0.0368, 0.2568]], "relaxed_in": "r²SCAN", "starting_structure": "a guess, made by putting other elements into another crystal's structure, and relaxing or resizing it with learned potentials"}, "ground_state": {"method": "r²SCAN", "program": "dft", "energy_above_hull_meV_per_atom": 0, "magnetic_order": "none"}, "notes_on_the_results": {"notes": ["Where the asymmetry is near 1, Vzz's sign and axis say little."]}, "run_times": {"this_property": ["r²SCAN single point with electric field gradients (78 atoms, 45 k-points): 42 s on 16 vCPUs (AMD EPYC)."]}}